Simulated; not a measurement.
{"what": "the N 1s, O 1s, Hf 4f and Ga 2p XPS lines at a defect", "defect": "N in place of O", "passivant": "H", "place": "0.5 Å into the amorphous In₃GaZn₂O₈ from interface 1, amorphous In₃GaZn₂O₈ under amorphous HfO₂", "stack": "amorphous HfO₂ on amorphous In₃GaZn₂O₈", "series": ["XPS lines: H beside N on the O site of amorphous In₃GaZn₂O₈ in a stack of amorphous HfO₂ on amorphous In₃GaZn₂O₈, by its depth at interface 1, amorphous In₃GaZn₂O₈ under amorphous HfO₂"], "model": "The clean cell has 260 atoms and is 11.0 × 11.0 Å in the plane. It repeats 14 Å of amorphous In₃GaZn₂O₈ and 12 Å of amorphous HfO₂, with no vacuum. The periodic stack has 14 Å of amorphous In₃GaZn₂O₈ and 12 Å of amorphous HfO₂, with two abrupt interfaces and no hydrogen. Both glasses were melted and quenched together, with walls to keep their cations from mixing, on the learned potential NEP89, and then annealed on the learned potential PET-MAD, while a restraint kept the layers from polarising along the normal. This one was chosen from 8 that r²SCAN relaxed, by their energies, gaps, built-in fields and odd coordinations. It was quenched as InGaZnO₄, and In then replaced half of the Ga, evenly in depth and on the sites with more neighbours. r²SCAN aged it by keeping whichever of 812 local disturbances lowered it, and relaxed its atoms and its period at a fixed area. The glass rearranged on that replacement, with atoms moving by up to 2.3 Å, so a site may have other neighbours than in the InGaZnO₄ stack. The disorder of so small a cell leaves a built-in field of about 0.4 V/nm in the amorphous In₃GaZn₂O₈, in r²SCAN. It is one model of many possible local structures.", "method": "XPS binding energies by ΔSCF in VASP 6.6.1, with plane waves to 420 eV and PAW potentials, in the screened hybrid HSE06, the meta-GGA r²SCAN and the GGA PBEsol, each self-consistent. A binding energy is the total energy with one core electron taken from one atom, less the ground state's, with the atoms held. The valence electrons relax about the hole. The hole is spherical and has no spin, and the other core electrons are frozen, so there are no multiplets, spin–orbit splittings, satellites or widths. The structures were relaxed beforehand in our DFT code's HSE06. The runs have the one k-point (¼, ¼, ¼). The electron leaves the cell, and the hole's periodic images are removed by this study's own solution of Komsa and Pasquarello's model, with the layers' calculated optical permittivities. That leaves a lone hole at its nearest interface, with the thick layer on each side going on for ever, and with any layer of under 8.5 Å between them as it is. No layer has free carriers. The defect has the lowest form that a search found near its site, from starts that were built by rule or proposed by learned potentials. It's named as it was built, and its bonds show what it became. Only a few of the added and near atoms have a hole. Most near ones were picked for a bond to an added atom or for the largest change of their potential in our DFT code, so they aren't typical. Each charge has the spin that a search for lower electronic states found in our DFT code, and keeps it with the hole. Of the charges that stayed at the defect, those given are up to three that HSE06 has lowest as the Fermi level crosses the upper half of the gap of amorphous In₃GaZn₂O₈, with the one at its top, and the neutral one of a bare O vacancy. None under −4 was tried, and those over +4 only for some impurities and added protons. The defect's own images are removed by that model too, with static permittivities, and its cell is lined up with the clean stack at the far atoms. The PAW files are Ga_d, H, Hf_sv_GW, In_d, N, O and Zn. VASP's warning from BRMIX comes once, as a charged cell's run starts from neutral atoms' densities, and is harmless there. Where mixing didn't settle, a run went on by direct minimisation, and any error from FEXCP is that first try's.", "known_errors": "Against measurements, this study's HSE06 values (r²SCAN's at metals) were off on average by 0.32 eV (28.4%) in 55 shifts of atoms at interfaces or defects (with the right sign in 50 of the 51 of 0.3 eV or more), 0.33 eV (12.1%) in 16 shifts between layers (with the right sign in 16 of the 16 of 0.3 eV or more) and 0.42 eV (42% of a typical shift of 1 eV) in 38 lines counted from another element's or from a metal's Fermi level. Our marks are 25% with nine right signs in ten for each of the first two groups, and 0.5 eV for the third. By those, the first misses. Without GeO₂'s values, whose miss led us to change Ge's PAW file, the first group was 0.29 eV (26.6%) off, and the first misses. 49 more measured values have no calculated one. A measured peak's assignment to a bonding is itself often inferred, and some were measured on another shell, as Ga's and Ge's 3d. Of the shifts in the first two groups, O's 12 were 0.50 eV (32.1%) off; Ga's 6 were 0.39 eV (55%) off, too small. As a test of the frozen core, HSE06's shifts between gas molecules were set against all-electron ΔSCF in PySCF: N 1s was, on average over 5 shifts, 0.07 eV (2%) off; O 1s was, on average over 15 shifts, 0.02 eV (1%) off; Hf 4f was, on average over 3 shifts, 0.29 eV (21%) too large; Ga 2p was, on average over 2 shifts, 0.08 eV (5%) too large. In r²SCAN, a cell of twice the area moved six shifts in three clean stacks by up to 0.04 eV (4% of a shift of 1 eV), and a 4 × 4 mesh of k-points by up to 0.01. A shift between two layers includes this model's interface dipole. Its error can only be judged from the band offsets, which have the functional's own error too. Over this study's defects the size checks average 0.02, 0.03 and 0.07 eV at charges 0, ±1 and ±2 (about 9, 3 and 6% of the initial-state changes), though far-reaching forms have none. At ±3 and ±4, where few have one, the correction for the defect's images averages 0.4 eV (25%). No higher charge has one, so those are the least sure. ", "notes": ["With the defect in charge +6, O210 lies 2.1 Å from its own site in the clean stack; Ga11 lies 3.2 Å from its own site in the clean stack; N261 lies 2.1 Å from the site of O257, on which it was put; 30 bonds beyond the defect's own atoms have formed or broken, so the changes include a rearrangement of the stack. ", "No value is given where it wasn't run, as r²SCAN's hole had drawn electrons into an empty level. That is so in HSE06 for N261 in charge +6.", "No value is given where the hole pulls an empty level under the filled ones, and draws electrons into it, which sudden photoemission need not do. That is so in r²SCAN and PBEsol for N261 in charge +6."], "conventions": "A shift is positive where the binding energy is higher, and counts from a layer's mean line in the clean stack: O 1s and Ga 2p from that of the amorphous In₃GaZn₂O₈ and O 1s and Hf 4f from that of the amorphous HfO₂. A mean line is that of the layer's regular inner atoms, with their mean initial state and the mean screening of up to three of them. A shift's initial-state part is that of the core's Kohn–Sham level in the ground state, and its final-state part is the rest, which comes from how the hole is screened. Where both layers have an element, each atom's shift counts from the layer in which it lies. No shift between the two layers is given, since this model's interface dipole is probably far from a real stack's. Each binding energy is calculated as a difference from the same line in a gas, and put on an absolute scale by the measured N 1s at 405.56 eV in NH₃ (as given in Huang, J. Chem. Theory Comput., 20, 7990, 2024) and O 1s at 539.9 eV in H₂O (as given in Huang, J. Chem. Theory Comput., 20, 7990, 2024). A shift uses no measured value. The valence edge of amorphous In₃GaZn₂O₈ is its bulk's, at the layer's middle in the clean stack, in each functional's own bands, and a crystal's includes spin–orbit coupling. Its distance from this cell's last filled level is our DFT code's, with r²SCAN's for PBEsol. A measurement from the Fermi level is higher by that level's height over the edge. An IAO charge is an atom's charge in our DFT code's intrinsic atomic orbitals, in HSE06, without the hole. Atoms keep their numbers in the clean stack. A depth counts from the plane that divides two layers, which an interface's own atoms can lie on either side of. Interface 1 is amorphous In₃GaZn₂O₈ under amorphous HfO₂. Interface 2 is amorphous In₃GaZn₂O₈ over amorphous HfO₂. Added atoms follow the last. A change is an atom's binding energy with the defect, less its own in the clean stack. Places in Å count from the defect's centre, with z across the layers. In the model of the images the defect is three Gaussian charges of either sign, at that centre and 4 Å above and below it, which add up to its own and are fitted to the far atoms' levels.", "mean_lines_of_the_clean_stack": [{"line": "Ga 2p", "layer": "amorphous In₃GaZn₂O₈", "inner_atoms": 6, "of_which_a_hole_counts_in_the_mean": 3, "shift_eV": "the zero", "Ga 2p binding energy from the valence edge of amorphous In₃GaZn₂O₈, less that of gaseous GaCl₃ from the vacuum, eV": {"HSE06": -11.26, "r²SCAN": -10.46, "PBEsol": -10.18}, "standard_deviation_of_their_initial_state_shifts_in_PBEsol_eV": 0.1, "slope_of_the_layer's_initial_state_shifts_along_z_in_PBEsol_eV_per_nm": -0.44, "part of the line that is screening by the other layers, in the continuum model, eV": 0.0}, {"line": "O 1s", "layer": "amorphous In₃GaZn₂O₈", "inner_atoms": 45, "of_which_a_hole_counts_in_the_mean": 3, "shift_eV": "the zero", "O 1s binding energy from the valence edge of amorphous In₃GaZn₂O₈, eV": {"HSE06": 527.84, "r²SCAN": 528.68, "PBEsol": 529.04}, "standard_deviation_of_their_initial_state_shifts_in_PBEsol_eV": 0.3, "slope_of_the_layer's_initial_state_shifts_along_z_in_PBEsol_eV_per_nm": -0.44, "part of the line that is screening by the other layers, in the continuum model, eV": 0.0}, {"line": "Hf 4f", "layer": "amorphous HfO₂", "inner_atoms": 20, "of_which_a_hole_counts_in_the_mean": 3, "shift_eV": "the zero", "Hf 4f binding energy on a scale that puts the mean O 1s line of the amorphous HfO₂ at 531 eV, less that of gaseous HfF₄ from the vacuum, eV": {"HSE06": -8.03, "r²SCAN": -7.96, "PBEsol": -8.09}, "standard_deviation_of_their_initial_state_shifts_in_PBEsol_eV": 0.27, "slope_of_the_layer's_initial_state_shifts_along_z_in_PBEsol_eV_per_nm": 0.06, "part of the line that is screening by the other layers, in the continuum model, eV": 0.0}, {"line": "O 1s", "layer": "amorphous HfO₂", "inner_atoms": 43, "of_which_a_hole_counts_in_the_mean": 3, "shift_eV": "the zero", "standard_deviation_of_their_initial_state_shifts_in_PBEsol_eV": 0.28, "slope_of_the_layer's_initial_state_shifts_along_z_in_PBEsol_eV_per_nm": 0.06, "part of the line that is screening by the other layers, in the continuum model, eV": 0.0}], "the_same_atoms_in_the_clean_stack": [{"atom": "O210", "place": "0.8 Å into the amorphous HfO₂ from interface 1", "bonds_angstrom": {"Hf173": 2.079, "Hf161": 2.096, "Hf174": 2.174}, "bond_angles_degrees": [100, 110, 129], "iao_charge": -0.78, "O 1s shift, eV": {"HSE06": 0.11, "r²SCAN": 0.11, "PBEsol": 0.08}, "parts_of_PBEsol's_shift_eV": {"initial_state": 0.16, "final_state": -0.08}}, {"atom": "Hf174", "place": "1.5 Å into the amorphous HfO₂ from interface 1", "bonds_angstrom": {"O201": 2.014, "O117": 2.016, "O257": 2.062, "O137": 2.08, "O210": 2.174, "O130": 2.195}, "iao_charge": 1.55, "Hf 4f shift, eV": {"HSE06": -0.28, "r²SCAN": -0.29, "PBEsol": -0.29}, "parts_of_PBEsol's_shift_eV": {"initial_state": -0.35, "final_state": 0.06}}, {"atom": "Ga11", "place": "1.0 Å into the amorphous In₃GaZn₂O₈ from interface 1", "bonds_angstrom": {"O78": 1.811, "O257": 1.814, "O191": 1.856, "O130": 1.866}, "iao_charge": 1.03, "Ga 2p shift, eV": {"HSE06": -0.04, "r²SCAN": -0.01, "PBEsol": 0.0}, "parts_of_PBEsol's_shift_eV": {"initial_state": 0.02, "final_state": -0.02}}], "with_the_defect": [{"charge": "+6", "net_spin_moment_mu_B": 0, "Fermi levels at which our DFT code's HSE06 has it lowest of the charges that stayed at the defect, in eV over the valence edge of amorphous In₃GaZn₂O₈ where that layer comes nearest, in a gap of 2.26 eV": [0.0], "place": "1.2 Å into the amorphous In₃GaZn₂O₈ from interface 1", "new_bonds_angstrom": {"In2–O218": 2.14, "In5–O218": 2.23, "In5–O260": 2.18, "Ga11–O89": 1.87, "Ga11–O91": 1.8, "Ga11–O128": 1.93, "Zn51–O210": 2.07, "Zn60–O213": 2.03, "O64–Hf173": 2.21, "O78–N261": 1.23, "O136–Hf147": 2.53, "Hf144–O195": 2.28, "Hf161–O201": 2.13, "Hf174–O221": 2.12, "O191–N261": 1.26, "O210–H262": 0.96}, "broken_bonds_angstrom": {"In2–O91": 3.08, "In5–O191": 2.71, "In5–O195": 3.97, "In9–O218": 3.48, "Ga11–O78": 3.46, "Ga11–O191": 4.33, "Ga20–O218": 2.95, "In26–O191": 2.91, "In28–O78": 3.01, "Zn45–O188": 2.53, "Zn48–O90": 2.55, "O129–Hf159": 2.93, "Hf167–O201": 4.08, "Hf170–O229": 3.17, "Hf171–O182": 3.04, "Hf172–O201": 4.28, "Hf173–O210": 4.6}, "atoms_with_a_hole": [{"atom": "N261", "which": "added", "place": "1.5 Å into the amorphous In₃GaZn₂O₈ from interface 1", "bonds_angstrom": {"O78": 1.231, "O191": 1.26}, "bond_angles_degrees": [115], "iao_charge": 0.31}, {"atom": "O210", "which": "bonded to the added H", "place": "0.3 Å into the amorphous In₃GaZn₂O₈ from interface 1", "bonds_angstrom": {"H262": 0.965, "Zn51": 2.071, "Hf174": 2.279, "Hf161": 2.533}, "iao_charge": -0.89, "O 1s shift, eV": {"HSE06": 2.53, "r²SCAN": 2.5, "PBEsol": 2.27}, "parts_of_PBEsol's_shift_eV": {"initial_state": 1.5, "final_state": 0.77}, "change_eV": {"HSE06": 2.58, "r²SCAN": 2.53, "PBEsol": 2.31}, "parts_of_PBEsol's_change_eV": {"initial_state": 1.68, "final_state": 0.63}}, {"atom": "Hf174", "which": "3.0 Å from the defect's centre", "place": "1.7 Å into the amorphous HfO₂ from interface 1", "bonds_angstrom": {"O117": 1.981, "O137": 2.059, "O130": 2.1, "O221": 2.119, "O201": 2.14, "O210": 2.279}, "iao_charge": 1.61, "Hf 4f shift, eV": {"r²SCAN": 1.21, "PBEsol": 1.11}, "parts_of_PBEsol's_shift_eV": {"initial_state": 1.06, "final_state": 0.05}, "change_eV": {"HSE06": 1.57, "r²SCAN": 1.5, "PBEsol": 1.4}, "parts_of_PBEsol's_change_eV": {"initial_state": 1.41, "final_state": -0.01}}, {"atom": "Ga11", "which": "3.7 Å from the defect's centre", "place": "0.9 Å into the amorphous HfO₂ from interface 1", "bonds_angstrom": {"O91": 1.798, "O130": 1.802, "O89": 1.873, "O128": 1.928}, "iao_charge": 1.0, "Ga 2p shift, eV": {"HSE06": 1.17, "r²SCAN": 1.15, "PBEsol": 1.06}, "parts_of_PBEsol's_shift_eV": {"initial_state": 1.14, "final_state": -0.08}, "change_eV": {"HSE06": 1.21, "r²SCAN": 1.15, "PBEsol": 1.06}, "parts_of_PBEsol's_change_eV": {"initial_state": 1.13, "final_state": -0.07}}], "near_atoms_angstrom": {"N261": [-0.3, 1.16, -0.22], "H262": [0.3, -1.16, 0.22], "O78": [-1.08, 0.35, -0.71], "O210": [0.98, -1.25, 0.89], "O191": [-0.59, 2.37, -0.42], "Zn51": [2.49, -0.21, -0.08], "O130": [-1.39, 0.58, 2.34], "Hf174": [0.3, -0.51, 2.93], "O95": [2.52, 0.95, -1.75], "In28": [-2.08, -2.47, -1.11], "O104": [-0.18, -3.35, -0.71], "O201": [-0.55, -2.45, 2.59], "Ga11": [-3.0, -0.2, 2.11], "O114": [3.18, -1.61, -1.23], "In2": [-3.42, 0.89, -1.33], "O195": [-3.35, 1.8, 0.62], "O105": [-0.02, 2.09, -3.27], "Zn41": [0.4, 3.78, 0.92], "In26": [1.67, 2.79, -2.21], "Hf161": [0.58, -3.72, 1.3]}, "PBEsol's initial-state changes of the near atoms' lines, with no hole, eV": {"O78 1s": 3.0, "O210 1s": 1.68, "O191 1s": 2.5, "Zn51 2p": 0.73, "O130 1s": 1.24, "Hf174 4f": 1.41, "O95 1s": 0.58, "In28 3d": 0.71, "O104 1s": 0.7, "O201 1s": 1.43, "O114 1s": 0.49, "In2 3d": 0.89, "O195 1s": 0.29, "O105 1s": 0.82, "Zn41 2p": 0.75, "In26 3d": 0.67, "Hf161 4f": 1.01}}, {"charge": "0", "net_spin_moment_mu_B": 0, "place": "0.9 Å into the amorphous In₃GaZn₂O₈ from interface 1", "new_bonds_angstrom": {"Ga11–N261": 1.87, "Zn51–N261": 1.91, "Hf174–N261": 2.17, "N261–H262": 1.02}, "atoms_with_a_hole": [{"atom": "N261", "which": "added", "place": "0.6 Å into the amorphous In₃GaZn₂O₈ from interface 1", "bonds_angstrom": {"H262": 1.015, "Ga11": 1.871, "Zn51": 1.912, "Hf174": 2.172}, "iao_charge": -1.11, "N 1s binding energy from the valence edge of amorphous In₃GaZn₂O₈, eV": {"HSE06": 394.62, "r²SCAN": 395.42, "PBEsol": 395.81}}, {"atom": "O210", "which": "2.5 Å from the defect's centre", "place": "0.8 Å into the amorphous HfO₂ from interface 1", "bonds_angstrom": {"Hf173": 2.065, "Hf161": 2.093, "Hf174": 2.184}, "bond_angles_degrees": [100, 110, 128], "iao_charge": -0.78, "O 1s shift, eV": {"HSE06": 0.09, "r²SCAN": 0.08, "PBEsol": 0.07}, "parts_of_PBEsol's_shift_eV": {"initial_state": 0.15, "final_state": -0.08}, "change_eV": {"HSE06": -0.02, "r²SCAN": -0.03, "PBEsol": -0.01}, "parts_of_PBEsol's_change_eV": {"initial_state": 0.0, "final_state": -0.01}}, {"atom": "Hf174", "which": "bonded to the added N", "place": "1.5 Å into the amorphous HfO₂ from interface 1", "bonds_angstrom": {"O201": 2.004, "O117": 2.02, "O137": 2.084, "N261": 2.172, "O210": 2.184, "O130": 2.195}, "iao_charge": 1.53, "Hf 4f shift, eV": {"HSE06": -0.33, "r²SCAN": -0.34, "PBEsol": -0.33}, "parts_of_PBEsol's_shift_eV": {"initial_state": -0.33, "final_state": 0.0}, "change_eV": {"HSE06": -0.05, "r²SCAN": -0.05, "PBEsol": -0.04}, "parts_of_PBEsol's_change_eV": {"initial_state": 0.01, "final_state": -0.05}}, {"atom": "Ga11", "which": "bonded to the added N", "place": "1.0 Å into the amorphous In₃GaZn₂O₈ from interface 1", "bonds_angstrom": {"O78": 1.826, "O191": 1.859, "N261": 1.871, "O130": 1.876}, "iao_charge": 0.97, "Ga 2p shift, eV": {"HSE06": -0.16, "r²SCAN": -0.11, "PBEsol": -0.1}, "parts_of_PBEsol's_shift_eV": {"initial_state": 0.07, "final_state": -0.17}, "change_eV": {"HSE06": -0.12, "r²SCAN": -0.11, "PBEsol": -0.1}, "parts_of_PBEsol's_change_eV": {"initial_state": 0.05, "final_state": -0.15}}], "near_atoms_angstrom": {"N261": [0.15, 0.4, 0.27], "H262": [-0.15, -0.4, -0.27], "Ga11": [-1.21, 1.62, -0.15], "Zn51": [1.86, 0.79, -0.5], "Hf174": [-0.38, 0.41, 2.37], "O210": [-1.01, -1.57, 1.72], "O78": [-2.19, 0.62, -1.32], "O104": [-0.79, -2.55, -1.16], "O114": [2.33, -0.74, -1.66], "O130": [-1.84, 1.86, 1.6], "Hf161": [0.16, -3.07, 0.83], "O137": [-0.67, 3.0], "O113": [3.01, 1.17, 1.01], "O95": [1.82, 1.82], "In28": [-2.68, -1.54, -1.5], "O191": [-0.8, 3.29, -0.86], "O117": [0.79, 1.96, 2.93], "O213": [1.86, -3.75, -0.38], "O80": [-2.23, -1.0, -3.52]}, "PBEsol's initial-state changes of the near atoms' lines, with no hole, eV": {"Ga11 2p": 0.05, "Zn51 2p": 0.05, "Hf174 4f": 0.01, "O210 1s": 0.0, "O78 1s": -0.05, "O104 1s": 0.07, "O114 1s": -0.07, "O130 1s": 0.01, "Hf161 4f": -0.01, "O137 1s": -0.01, "O113 1s": 0.0, "O95 1s": -0.03, "In28 3d": 0.02, "O191 1s": 0.0, "O117 1s": 0.09, "O213 1s": 0.02, "O80 1s": -0.01}}], "agreement_of_the_functionals_on_the_changes": {"margin": 0.1, "all methods": {"on_each_atom's_sign": {"agree": 3, "disagree": 0, "too_close_to_tell": 3}, "on_each_pair's_order": {"agree": 12, "disagree": 0, "too_close_to_tell": 3}}, "r²SCAN against HSE06": {"on_each_atom's_sign": {"agree": 4, "disagree": 0, "too_close_to_tell": 2}, "on_each_pair's_order": {"agree": 12, "disagree": 0, "too_close_to_tell": 3}, "mean_difference": -0.03, "mean_absolute_difference_as_percent_of_the_mean_size": 3.6, "mean_absolute_difference_in_changes_between_atoms_as_percent_of_their_mean_size": 3.2}, "PBEsol against HSE06": {"on_each_atom's_sign": {"agree": 3, "disagree": 0, "too_close_to_tell": 3}, "on_each_pair's_order": {"agree": 12, "disagree": 0, "too_close_to_tell": 3}, "mean_difference": -0.0917, "mean_absolute_difference_as_percent_of_the_mean_size": 11.4, "mean_absolute_difference_in_changes_between_atoms_as_percent_of_their_mean_size": 11.0}}, "median minutes for one hole on 32 CPUs, with each functional starting from the last one's orbitals": {"PBEsol": 11.8, "r²SCAN": 8.8, "HSE06": 106.0}, "run_times": ["single points of the ground state in VASP, in PBEsol, then r²SCAN, then HSE06, 3 runs (260 to 261 atoms): 7,492 to 9,295 s each on 32 vCPUs (AMD EPYC).", "single points with a core hole in VASP, in PBEsol, then r²SCAN, then HSE06, 22 runs (260 to 261 atoms): 4,040 to 14,204 s each on 32 vCPUs (AMD EPYC, Intel Xeon).", "single points with a core hole in VASP, in PBEsol, then r²SCAN (261 atoms): 4,818 s on 32 vCPUs (Intel Xeon)."]}